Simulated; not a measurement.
{"case": "Al in place of Si at the interface of C54-TiSi₂(010) on Si(001)", "method": "The results below are calculated by density functional theory, and not measured. Each follows the name of its functional. The learned potential PET-MAD relaxed 284 starting structures. From its lowest and displacements of the best, r²SCAN in our DFT code (PAW, 500 eV, Gaussian smearing of 0.1 eV) relaxed 25 to 0.02 eV/Å on a shifted 3×3 k-mesh, and gave the listed sites' values on 5×5. The slab has a dipole correction. Its two ends are held, at the distance that PET-MAD's relaxation or else the clean cell gave, unless r²SCAN's stress across it was over 0.3 GPa and so reset that. HSE06, also in our DFT code, ran on the whole cell at r²SCAN's structures. Its value is its difference from r²SCAN on 3×3, added to r²SCAN's. Taking that on 2×2 instead moves the energies and shifts that are given by up to 0.04 eV. For 4 of HSE06's sites our DFT code warned that a state with a gap or unpaired electrons might lie lower, which wasn't pursued. Band edges are the bulk crystal's in the same functional, placed in the cell by the potential at its atoms. For the lower density, only each region's lowest site, and any undistorted rival of a distorted one, were relaxed again by r²SCAN in a wider cell, with spin where they had it and values on 3×3. The meshes leave a change of under about 0.03 eV between the densities unresolved. A site has spin only where a moment is given. Nothing has spin–orbit coupling.", "check_against_measurements": "This method failed its check against measurements: r²SCAN missed 14 segregation and partition energies at silicides and germanides by 0.46 eV (root mean square), against 0.28 eV for guessing zero, though nearly all of those rest on one study each and about half weren't at equilibrium. Its shifts at the lowest site missed 22 measured changes in the effective barrier, mostly at unknown densities of dopant, by 0.26 eV, against 0.29 eV for guessing no change, and had the right sign for only 11 of the 15 that were 0.1 eV or more. No measurement tested the segregation energy from the semiconductor's interior, which site is lowest, the barriers themselves, or any value in HSE06 or at the lower density.", "numerical_checks": "In 24 cases at contacts, r²SCAN single points in VASP came within 0.08 eV of our DFT code's for one segregation energy each and any shift, and a finer k-mesh moved those by up to 0.04 eV. A longer search found no lower site for that energy but for a form of Se in Si that only a dense sheet can take. A slab thinner by a fifth moved four dopants' energies at one contact by up to 0.07 eV from the semiconductor's interior and 0.13 eV from the metal's.", "limits": "This is one ordered interface at 0 K, with one dopant atom in each cell. It has no steps, dislocations, vacancies, clusters or second phases, which can dominate a real sample, and nothing tests whether so much of the dopant would dissolve.", "interface": "Calculated figures here are r²SCAN's, unless another method is named. C54-TiSi₂ (space group Fddd, with a = 8.23, b = 4.78 and c = 8.52 Å before straining) is laid with its (010) face on Si(001), and its [1 0 0] direction along the semiconductor's [3 1 0]. The semiconductor has r²SCAN's own lattice, and the contact is strained to fit it, by +4.6% along that direction and +1.0% across it. That leaves it under a mean tension of 5.6 GPa, which a relaxed film lacks. That stress lowers a dopant's energy inside the contact by about 0.17 eV for each 5 Å³ that it adds, and does the opposite for one that shrinks the crystal. This orientation was picked because it fits a small cell, and needn't be the one in which a real film grows. The Si ends in a plane of 5 Si, with 1 bond between those atoms. The next plane has 1 Ti, and the one over it 4 Si and 2 Ti. The bonds from the semiconductor to the contact, up to 1.2 times the sum of the covalent radii, are 18 Si–Ti of 2.52 to 3.15 Å and 6 Si–Si of 2.41 to 2.45 Å. The slab has 29 Å of the semiconductor under 17 Å of the contact. The contact's far face is held on the strained crystal's sites, and is bare. The clean slab is calculated without spin, though r²SCAN would give that face moments of up to 0.5 μB an atom. Hydrogen closes every bond of the semiconductor's far face. The learned potential PET-MAD searched over where each crystal ends and how the two lie, with single atoms of Ti and Si added or removed, and r²SCAN relaxed 10 of its lowest structures. The lowest of those was taken. Short anneals with that potential then found no lower arrangement of the same atoms. The search may have missed a lower structure, and kept only abrupt ones, so any mixing or further reaction of the two crystals is left out. The structure wasn't compared with a measured one.", "definitions": "The segregation energy is that of the cell with Al on the lowest site found at the interface, less that with it on the lowest found in one side's interior, both in place of Si. It is negative where the dopant prefers the interface, which reaches from about 3.4 Å under the boundary to 4.2 Å over it. The boundary is the height at which Si, below, meets C54-TiSi₂. The energies in sites count from that lowest site at the interface. Every cell is neutral and has one dopant, so in an interior too the dopants form a sheet. Its carriers can pass to the other side, 1 to 2 nm away, so that reference isn't a bulk crystal's at a set Fermi level. The shift is the doped cell's barrier for electrons less the clean cell's, from the electrostatic potential at the deep atoms of each side, so that it includes any band bending in the first 1 to 2 nm. The barrier for holes changes by as much the other way. A barrier lies between the Fermi level and a band edge of bulk Si, and is negative where the Fermi level is in that band. Al was also tried in place of Ti or as an interstitial, with DFT only where the potential put that near the lowest. Sites that replace different atoms are compared at the chemical potentials that the crystals Si and TiSi₂ set.", "warnings": ["In r²SCAN the fit leaves C54-TiSi₂ under a mean tension of 5.6 GPa, which can move a misfitting dopant's energy there by tenths of an eV from a relaxed film's.", "Some of these results are doubtful; see the notes after them."], "dopant_density_in_1e14_per_cm2": 1.35, "segregation_energy_eV": {"from the interior of Si": {"r2SCAN": -1.66, "HSE06": -1.85}, "from the interior of C54-TiSi₂": {"r2SCAN": -0.83, "HSE06": -0.93}}, "electron_barrier_shift_eV": {"r2SCAN": 0.06, "HSE06": 0.07}, "lowest_site_at_the_interface": {"relaxed_in": "r2SCAN", "place": "the first atomic layer of Si", "sort": "in place of Si", "height_over_the_boundary_A": 0.2, "neighbours": "6 Si at 2.52 to 2.72 Å and 2 Ti at 3.13 to 3.15 Å", "replaces_atom": 105}, "partition_energy_eV": {"inside C54-TiSi₂ less inside Si": {"r2SCAN": -0.83, "HSE06": -0.92}}, "barriers_eV": {"r2SCAN": {"clean": {"for electrons": 0.27, "for holes": 0.51}, "doped": {"for electrons": 0.33, "for holes": 0.45}}, "HSE06": {"clean": {"for electrons": 0.38, "for holes": 0.77}, "doped": {"for electrons": 0.45, "for holes": 0.7}}}, "at_a_lower_density_in_r2SCAN": {"dopant_density_in_1e14_per_cm2": 0.67, "segregation_energy_eV": {"from the interior of Si": -1.6, "from the interior of C54-TiSi₂": -0.83}, "electron_barrier_shift_eV": 0.03, "neighbours_at_the_interface": "6 Si at 2.52 to 2.72 Å and 2 Ti at 3.12 to 3.14 Å"}, "sites": [{"relaxed_in": "r2SCAN", "place": "the interior of Si", "sort": "in place of Si", "height_over_the_boundary_A": -15.0, "neighbours": "4 Si at 2.42 to 2.43 Å", "replaces_atom": 53, "counts_as_the_interface": false, "energy_eV": {"r2SCAN": 1.66, "HSE06": 1.85}, "raises_the_upper_ends_levels_against_the_lowers_by_eV": {"r2SCAN": -0.58}}, {"relaxed_in": "r2SCAN", "place": "the seventh atomic layer of Si", "sort": "in place of Si", "height_over_the_boundary_A": -8.2, "neighbours": "4 Si at 2.42 to 2.43 Å", "replaces_atom": 94, "counts_as_the_interface": false, "energy_eV": {"r2SCAN": 1.45}, "raises_the_upper_ends_levels_against_the_lowers_by_eV": {"r2SCAN": -0.54}}, {"relaxed_in": "r2SCAN", "place": "the third atomic layer of Si", "sort": "in place of Si", "height_over_the_boundary_A": -2.7, "neighbours": "4 Si at 2.42 to 2.46 Å", "replaces_atom": 118, "counts_as_the_interface": true, "energy_eV": {"r2SCAN": 0.75, "HSE06": 0.73}, "electron_barrier_shift_eV": {"r2SCAN": 0.31, "HSE06": 0.36}}, {"relaxed_in": "r2SCAN", "place": "the second atomic layer of Si", "sort": "in place of Si", "height_over_the_boundary_A": -1.3, "neighbours": "4 Si at 2.45 to 2.56 Å and 1 Ti at 2.98 Å", "replaces_atom": 109, "counts_as_the_interface": true, "energy_eV": {"r2SCAN": 0.47}, "electron_barrier_shift_eV": {"r2SCAN": 0.15}}, {"relaxed_in": "r2SCAN", "place": "the second atomic layer of Si", "sort": "in place of Si", "height_over_the_boundary_A": -1.2, "neighbours": "4 Si at 2.41 to 2.57 Å and 1 Ti at 2.65 Å", "replaces_atom": 99, "counts_as_the_interface": true, "energy_eV": {"r2SCAN": 0.39}, "electron_barrier_shift_eV": {"r2SCAN": 0.16}}, {"relaxed_in": "r2SCAN", "place": "the first atomic layer of Si", "sort": "in place of Si", "height_over_the_boundary_A": -0.3, "neighbours": "4 Si at 2.49 to 2.52 Å and 2 Ti at 2.72 to 2.94 Å", "replaces_atom": 110, "counts_as_the_interface": true, "energy_eV": {"r2SCAN": 0.46}, "electron_barrier_shift_eV": {"r2SCAN": 0.03}}, {"relaxed_in": "r2SCAN", "place": "the first atomic layer of Si", "sort": "in place of Si", "height_over_the_boundary_A": 0.2, "neighbours": "6 Si at 2.52 to 2.72 Å and 2 Ti at 3.13 to 3.15 Å", "replaces_atom": 105, "counts_as_the_interface": true, "energy_eV": {"r2SCAN": 0.0, "HSE06": 0.0}, "electron_barrier_shift_eV": {"r2SCAN": 0.06, "HSE06": 0.07}}, {"relaxed_in": "r2SCAN", "place": "the interior of C54-TiSi₂", "sort": "in place of Si", "height_over_the_boundary_A": 7.2, "neighbours": "5 Si at 2.55 to 2.83 Å and 5 Ti at 2.63 to 2.93 Å", "replaces_atom": 153, "counts_as_the_interface": false, "energy_eV": {"r2SCAN": 0.83, "HSE06": 0.93}}, {"relaxed_in": "r2SCAN", "place": "the interior of C54-TiSi₂", "sort": "in place of Si", "height_over_the_boundary_A": 7.2, "neighbours": "5 Si at 2.54 to 2.82 Å and 5 Ti at 2.62 to 2.94 Å", "replaces_atom": 180, "counts_as_the_interface": false, "energy_eV": {"r2SCAN": 0.85}}], "change_in_an_electrons_potential_energy": {"about": "In r²SCAN, with the dopant on that lowest site: the median over the other atoms in slices of 4 Å, against the deep atoms of Si.", "height_over_the_boundary_A": [-29, -26, -22, -18, -14, -10, -6, -2, 2, 6, 10, 14, 17], "eV": [0.0, 0.0, 0.0, 0.0, 0.0, 0.0, 0.01, -0.01, -0.05, -0.05, -0.06, -0.06, -0.06]}, "structures": {"about": "Cartesian positions in Å, both relaxed in r²SCAN. The doped one has the lowest site at the interface, and began from PET-MAD's relaxed structure. Atoms count from 1.", "cell": [[3.8496, 7.6993, 0.0], [-7.6993, 3.8496, 0.0], [0.0, 0.0, 59.586]], "boundary_z": 36.43, "held_atoms": [1, 2, 9, 10, 17, 18, 25, 26, 33, 34, 41, 42, 43, 44, 45, 46, 47, 48, 49, 50, 173, 174, 175, 176, 177, 178, 200, 201, 202, 203, 204, 205], "clean": ["Si -3.531 3.839 7.873", "Si -3.879 5.763 9.159", "Si -1.948 1.913 10.519", "Si -1.911 3.838 11.879", "Si -3.836 11.537 13.239", "Si 0.011 1.913 14.600", "Si -1.914 9.612 15.961", "Si -5.763 3.837 17.322", "Si -3.531 7.689 7.875", "Si -3.879 9.614 9.160", "Si -1.949 5.763 10.519", "Si -1.911 7.688 11.878", "Si 0.014 3.838 13.239", "Si 0.011 5.762 14.600", "Si -5.763 5.762 15.961", "Si -5.763 7.687 17.322", "Si -7.380 3.839 7.875", "Si -0.028 1.913 9.161", "Si -1.948 9.613 10.519", "Si -5.760 3.838 11.879", "Si 0.014 7.687 13.239", "Si 0.011 9.612 14.600", "Si 1.936 5.762 15.961", "Si 1.936 7.686 17.322", "Si 0.321 3.838 7.875", "Si -0.029 5.763 9.159", "Si -5.798 5.763 10.520", "Si -5.761 7.688 11.879", "Si -3.836 3.838 13.240", "Si -3.839 5.763 14.600", "Si -1.914 1.912 15.961", "Si -1.913 3.837 17.321", "Si 0.317 7.688 7.872", "Si -0.027 9.613 9.159", "Si 1.900 5.764 10.519", "Si 1.938 7.688 11.879", "Si -3.836 7.688 13.239", "Si -3.838 9.612 14.600", "Si -1.914 5.762 15.961", "Si -1.913 7.687 17.322", "H -2.058 3.840 7.670", "H -4.098 3.837 6.500", "H -4.095 7.688 6.501", "H -2.058 7.689 7.674", "H -5.907 3.838 7.671", "H 3.602 7.690 6.502", "H -0.246 3.837 6.502", "H 1.794 3.838 7.672", "H 1.790 7.686 7.668", "H -0.251 7.690 6.500", "Si 0.012 7.686 18.684", "Si 0.012 9.612 20.044", "Si 1.936 5.760 21.405", "Si 1.936 7.684 22.766", "Si -3.835 7.686 24.127", "Si -3.837 9.610 25.489", "Si -1.905 5.751 26.850", "Si -1.908 7.671 28.208", "Si 0.021 3.839 29.586", "Si -3.837 3.837 18.683", "Si -3.837 5.761 20.044", "Si -1.913 1.911 21.406", "Si -1.912 3.836 22.767", "Si -3.840 11.534 24.127", "Si 0.008 1.909 25.487", "Si -1.916 9.605 26.854", "Si -5.755 3.841 28.201", "Si 0.012 7.683 29.579", "Si -3.838 7.686 18.683", "Si -3.838 9.611 20.044", "Si -1.913 5.761 21.406", "Si -1.911 7.687 22.766", "Si 0.015 3.834 24.127", "Si 0.018 5.758 25.489", "Si -5.761 5.760 26.838", "Si -5.768 7.680 28.202", "Si -3.844 3.828 29.583", "Si -3.838 11.536 18.683", "Si 0.012 1.912 20.044", "Si -1.912 9.611 21.405", "Si -5.764 3.837 22.766", "Si 0.012 7.685 24.130", "Si 0.008 9.612 25.489", "Si 1.941 5.765 26.854", "Si 1.934 7.698 28.210", "Si -3.843 7.651 29.551", "Si 0.011 3.836 18.683", "Si 0.012 5.761 20.044", "Si -5.762 5.761 21.404", "Si -5.760 7.684 22.766", "Si -3.839 3.836 24.126", "Si -3.831 5.761 25.487", "Si -1.919 1.918 26.850", "Si -1.911 3.834 28.227", "Si -7.679 3.871 29.552", "Si 0.011 5.763 30.950", "Si -5.757 5.755 32.384", "Si -5.655 7.774 33.661", "Si -3.944 3.662 35.020", "Si -4.582 5.644 36.228", "Si 0.014 9.603 30.949", "Si 1.999 5.780 32.226", "Si 2.007 7.657 33.621", "Si -3.801 7.712 35.158", "Si -3.839 9.612 36.748", "Si -3.857 5.744 30.957", "Si -1.898 1.907 32.310", "Si -1.922 3.835 33.662", "Si 3.833 7.658 35.160", "Si 0.685 2.072 36.230", "Si -3.834 9.611 30.833", "Si -1.931 5.760 32.307", "Si -1.978 7.708 33.617", "Si 0.112 4.029 34.951", "Si -0.353 5.997 36.362", "Si 0.034 1.926 30.965", "Si -1.970 9.592 32.232", "Si -5.851 3.742 33.677", "Si 0.014 7.683 34.804", "Si 0.394 9.356 36.374", "Ti -2.752 6.849 37.665", "Ti -5.762 5.777 38.760", "Si 1.625 6.012 37.725", "Si -0.051 3.373 38.125", "Si -2.544 2.439 38.929", "Si -1.269 5.300 38.936", "Ti -4.808 2.893 40.024", "Ti -3.836 9.631 41.186", "Si -0.351 2.052 40.127", "Si 2.253 7.442 40.070", "Si -0.561 6.504 41.273", "Si 0.587 8.920 41.274", "Ti -2.869 6.760 42.425", "Si 1.619 6.043 42.448", "Si 0.325 3.584 42.434", "Ti -1.080 0.867 37.678", "Ti 0.019 7.718 38.804", "Si -3.754 4.366 38.090", "Si -1.603 9.394 37.723", "Si -4.512 8.205 38.916", "Si -3.165 11.054 38.918", "Ti 0.992 4.835 40.039", "Ti -1.911 3.861 41.201", "Si -2.228 7.977 40.060", "Si -3.476 5.657 40.122", "Si -6.337 4.548 41.267", "Si -5.185 7.016 41.266", "Ti -0.953 0.960 42.428", "Si -4.145 4.136 42.434", "Si -1.593 9.377 42.445", "Ti -1.884 3.823 36.472", "Ti -5.761 5.784 43.600", "Si -2.524 2.618 43.611", "Si -1.297 5.104 43.611", "Ti -4.798 2.901 44.789", "Ti -3.836 9.634 45.983", "Si -0.323 2.212 44.799", "Si 2.271 7.431 44.808", "Si -0.603 6.457 45.992", "Si 0.631 8.962 45.993", "Ti -2.872 6.744 47.177", "Ti -5.760 5.784 48.353", "Si 1.600 6.068 47.183", "Si 0.354 3.576 47.178", "Si -2.526 2.635 48.361", "Si -1.295 5.084 48.361", "Ti -4.799 2.898 49.555", "Ti -3.835 9.633 50.735", "Si -0.326 2.189 49.562", "Si 2.277 7.450 49.563", "Si -0.602 6.476 50.767", "Si 0.631 8.942 50.768", "Ti -2.873 6.745 51.897", "Ti -5.760 5.783 53.086", "Si 1.596 6.060 51.897", "Si 0.357 3.582 51.898", "Si -2.529 2.619 53.086", "Si -1.290 5.097 53.085", "Ti 0.013 7.712 43.602", "Si -4.449 8.388 43.618", "Si -3.224 10.879 43.618", "Ti 0.976 4.818 44.790", "Ti -1.911 3.860 45.987", "Si -2.244 7.988 44.808", "Si -3.498 5.507 44.798", "Si -6.380 4.536 45.990", "Si -5.141 7.033 45.989", "Ti -0.950 0.975 47.177", "Ti 0.014 7.709 48.352", "Si -4.176 4.143 47.178", "Si -1.573 9.350 47.183", "Si -4.449 8.405 48.363", "Si -3.222 10.862 48.363", "Ti 0.977 4.819 49.555", "Ti -1.911 3.859 50.736", "Si -2.249 7.967 49.563", "Si -3.495 5.529 49.562", "Si -6.375 4.555 50.769", "Si -5.145 7.012 50.770", "Ti -0.948 0.971 51.897", "Ti 0.014 7.708 53.086", "Si -4.179 4.135 51.897", "Si -1.568 9.356 51.898", "Si -4.454 8.393 53.086", "Si -3.215 10.872 53.085"], "doped": ["Si -3.531 3.839 7.813", "Si -3.879 5.763 9.100", "Si -1.949 1.914 10.460", "Si -1.911 3.839 11.819", "Si -3.836 11.538 13.180", "Si 0.011 1.914 14.540", "Si -1.914 9.613 15.902", "Si -5.763 3.839 17.263", "Si -3.531 7.689 7.815", "Si -3.879 9.614 9.100", "Si -1.949 5.763 10.459", "Si -1.912 7.688 11.818", "Si 0.013 3.839 13.180", "Si 0.011 5.764 14.540", "Si -5.764 5.764 15.901", "Si -5.763 7.689 17.263", "Si -7.380 3.839 7.815", "Si -0.028 1.913 9.101", "Si -1.948 9.613 10.458", "Si -5.761 3.838 11.819", "Si 0.013 7.688 13.179", "Si 0.011 9.613 14.540", "Si 1.935 5.764 15.901", "Si 1.936 7.688 17.263", "Si 0.321 3.838 7.815", "Si -0.029 5.763 9.099", "Si -5.798 5.763 10.460", "Si -5.761 7.689 11.819", "Si -3.836 3.839 13.180", "Si -3.839 5.764 14.540", "Si -1.914 1.914 15.901", "Si -1.914 3.839 17.262", "Si 0.317 7.688 7.812", "Si -0.027 9.613 9.099", "Si 1.900 5.764 10.459", "Si 1.938 7.688 11.819", "Si -3.836 7.689 13.179", "Si -3.839 9.613 14.541", "Si -1.914 5.764 15.901", "Si -1.913 7.689 17.263", "H -2.058 3.840 7.610", "H -4.098 3.837 6.441", "H -4.095 7.688 6.441", "H -2.058 7.689 7.615", "H -5.907 3.838 7.611", "H 3.602 7.690 6.443", "H -0.246 3.837 6.443", "H 1.794 3.838 7.612", "H 1.790 7.686 7.608", "H -0.251 7.690 6.440", "Si 0.011 7.688 18.624", "Si 0.012 9.614 19.985", "Si 1.936 5.763 21.346", "Si 1.935 7.687 22.707", "Si -3.835 7.689 24.068", "Si -3.838 9.613 25.430", "Si -1.906 5.754 26.792", "Si -1.907 7.676 28.151", "Si 0.026 3.839 29.523", "Si -3.838 3.839 18.623", "Si -3.838 5.764 19.984", "Si -1.913 1.913 21.346", "Si -1.913 3.839 22.707", "Si -3.840 11.537 24.068", "Si 0.006 1.913 25.427", "Si -1.916 9.609 26.795", "Si -5.759 3.846 28.140", "Si 0.012 7.686 29.525", "Si -3.838 7.689 18.624", "Si -3.838 9.613 19.985", "Si -1.914 5.764 21.346", "Si -1.911 7.690 22.707", "Si 0.013 3.838 24.067", "Si 0.016 5.761 25.431", "Si -5.762 5.764 26.776", "Si -5.765 7.681 28.141", "Si -3.850 3.836 29.521", "Si -3.838 11.538 18.624", "Si 0.011 1.914 19.984", "Si -1.913 9.614 21.346", "Si -5.764 3.840 22.707", "Si 0.012 7.688 24.071", "Si 0.008 9.616 25.430", "Si 1.940 5.768 26.795", "Si 1.932 7.700 28.153", "Si -3.841 7.658 29.494", "Si 0.011 3.839 18.623", "Si 0.011 5.763 19.985", "Si -5.763 5.764 21.344", "Si -5.761 7.687 22.707", "Si -3.839 3.839 24.067", "Si -3.831 5.764 25.427", "Si -1.919 1.921 26.793", "Si -1.912 3.838 28.170", "Si -7.682 3.871 29.495", "Si 0.022 5.759 30.890", "Si -5.758 5.761 32.316", "Si -5.659 7.769 33.607", "Si -3.947 3.637 34.967", "Si -4.561 5.618 36.188", "Si 0.002 9.614 30.888", "Si 2.000 5.788 32.184", "Si 1.993 7.689 33.556", "Si -3.793 7.644 35.073", "Al -3.842 9.622 36.661", "Si -3.853 5.750 30.898", "Si -1.911 1.923 32.241", "Si -1.920 3.837 33.617", "Si 3.822 7.734 35.067", "Si 0.686 2.085 36.188", "Si -3.836 9.614 30.784", "Si -1.918 5.751 32.241", "Si -1.967 7.685 33.557", "Si 0.113 4.047 34.918", "Si -0.352 6.006 36.347", "Si 0.030 1.927 30.903", "Si -1.973 9.588 32.187", "Si -5.853 3.755 33.615", "Si 0.013 7.687 34.776", "Si 0.390 9.354 36.361", "Ti -2.761 6.861 37.650", "Ti -5.762 5.780 38.748", "Si 1.597 6.050 37.748", "Si -0.062 3.367 38.103", "Si -2.543 2.429 38.919", "Si -1.270 5.313 38.923", "Ti -4.788 2.904 40.034", "Ti -3.838 9.633 41.188", "Si -0.347 2.055 40.115", "Si 2.267 7.437 40.056", "Si -0.572 6.510 41.269", "Si 0.596 8.916 41.270", "Ti -2.874 6.763 42.423", "Si 1.614 6.046 42.442", "Si 0.321 3.581 42.433", "Ti -1.074 0.855 37.660", "Ti 0.018 7.721 38.830", "Si -3.746 4.371 38.086", "Si -1.583 9.358 37.746", "Si -4.548 8.229 38.875", "Si -3.132 11.035 38.876", "Ti 0.967 4.822 40.046", "Ti -1.912 3.863 41.197", "Si -2.244 7.984 40.048", "Si -3.480 5.662 40.114", "Si -6.340 4.542 41.258", "Si -5.184 7.025 41.259", "Ti -0.951 0.959 42.425", "Si -4.145 4.141 42.432", "Si -1.590 9.376 42.440", "Ti -1.895 3.833 36.439", "Ti -5.762 5.785 43.599", "Si -2.523 2.619 43.609", "Si -1.300 5.105 43.609", "Ti -4.798 2.902 44.787", "Ti -3.837 9.635 45.983", "Si -0.325 2.211 44.798", "Si 2.271 7.431 44.806", "Si -0.604 6.458 45.992", "Si 0.631 8.963 45.993", "Ti -2.873 6.745 47.176", "Ti -5.761 5.785 48.352", "Si 1.599 6.068 47.183", "Si 0.353 3.577 47.178", "Si -2.526 2.635 48.362", "Si -1.296 5.085 48.362", "Ti -4.799 2.898 49.555", "Ti -3.835 9.634 50.735", "Si -0.326 2.190 49.563", "Si 2.277 7.451 49.563", "Si -0.603 6.476 50.767", "Si 0.631 8.943 50.768", "Ti -2.873 6.745 51.897", "Ti -5.760 5.783 53.086", "Si 1.596 6.060 51.897", "Si 0.357 3.582 51.898", "Si -2.529 2.619 53.086", "Si -1.290 5.097 53.085", "Ti 0.012 7.713 43.603", "Si -4.451 8.392 43.615", "Si -3.224 10.878 43.615", "Ti 0.974 4.818 44.788", "Ti -1.912 3.861 45.986", "Si -2.246 7.990 44.806", "Si -3.499 5.509 44.797", "Si -6.381 4.537 45.988", "Si -5.141 7.033 45.988", "Ti -0.950 0.975 47.176", "Ti 0.013 7.710 48.352", "Si -4.176 4.144 47.178", "Si -1.573 9.352 47.182", "Si -4.449 8.406 48.363", "Si -3.223 10.863 48.363", "Ti 0.977 4.820 49.555", "Ti -1.911 3.860 50.736", "Si -2.249 7.967 49.563", "Si -3.496 5.529 49.562", "Si -6.376 4.555 50.769", "Si -5.145 7.013 50.770", "Ti -0.948 0.971 51.897", "Ti 0.014 7.708 53.086", "Si -4.179 4.135 51.897", "Si -1.568 9.356 51.898", "Si -4.454 8.393 53.086", "Si -3.215 10.872 53.085"]}, "notes_on_the_results": {"warnings": ["In r²SCAN a site about halfway to the interior of Si differs from the like site there by −0.21 eV, so that reference depends on its depth or its neighbours."]}, "run_times": ["r²SCAN relaxation in our DFT code, 26 runs (205 atoms): 238 to 1,030 s each on 16 vCPUs (AMD EPYC, Intel Xeon).", "search of the dopant's sites with the learned potential PET-MAD (205 atoms): 806 s on 16 vCPUs (AMD EPYC).", "r²SCAN single point in our DFT code, 20 runs (205 atoms): 71 to 526 s each on 16 vCPUs (AMD EPYC).", "run in our DFT code that needed a larger machine, 3 runs (205 atoms): 662 to 754 s each on 16 vCPUs (AMD EPYC).", "r²SCAN single point in our DFT code, 7 runs (205 to 410 atoms): 261 to 583 s each on 32 vCPUs (AMD EPYC).", "HSE06 single point in our DFT code, 10 runs (205 atoms): 167 to 574 s each on 32 vCPUs (AMD EPYC).", "r²SCAN relaxation in our DFT code, 4 runs (410 atoms): 339 to 464 s each on 32 vCPUs (AMD EPYC).", "r²SCAN band edges of a bulk crystal in our DFT code, 2 runs (2 atoms): 5 s each on 16 vCPUs (AMD EPYC).", "HSE06 band edges of a bulk crystal in our DFT code (2 atoms): 7 s on 16 vCPUs (AMD EPYC)."]}